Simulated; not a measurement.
{"formula": "Rb2YPuO4", "space_group": "P2/m", "property": "band gap", "method": {"name": "HSE06, without phonons or spin–orbit coupling", "program": "dft", "known_error": "We have no test on such magnets, and in our tests on four magnetic dioxides of actinides HSE06 missed the measured gap by 0.3 eV on average."}, "notes": ["Whether the gap is direct is judged in the zone of the magnetic cell, which is 4 times as large as the crystal's primitive cell and folds its bands.", "HSE06 with spin–orbit coupling isn't set up here for magnets.", "Spin–orbit coupling, which is left out, splits a partly filled f shell, and may change this gap markedly.", "The remaining notes are on the crystal's structure and ground state.", "A partly filled 5f shell has several states in r²SCAN, and a calculation can end in one that is up to 0.1 eV per atom above the lowest, with another gap and another ranking of the magnetic orders.", "r²SCAN puts the filled 5f levels of plutonium too high and the empty ones too low, so the real gap may be much wider than r²SCAN's, as it was by 1.5 to 2 eV in our tests of three dioxides.", "r²SCAN can choose the wrong magnetic order, or give one to a crystal that really has none."], "caution": "Some of these results are doubtful; see the notes after them.", "values": {"band_gap_eV": 2.24, "gap_type": "indirect", "least_direct_gap_eV": 2.29, "band_gap_with_spin_orbit_eV": null}, "structure": {"cell": {"a": 6.183, "b": 3.536, "c": 6.828, "beta": 107.58}, "sites": [["Rb", "1a", 0, 0, 0], ["Rb", "1e", 0.5, 0.5, 0], ["Y", "1f", 0, 0.5, 0.5], ["Pu", "1g", 0.5, 0, 0.5], ["O", "2m", 0.2184, 0, 0.6771], ["O", "2n", 0.2652, 0.5, 0.3219]], "relaxed_in": "r²SCAN", "starting_structure": "a calculated one from the Alexandria database"}, "ground_state": {"method": "r²SCAN", "program": "dft", "energy_above_hull_meV_per_atom": 15, "band_gap_eV": 0.79, "band_gap_with_spin_orbit_eV": 0.57, "magnetic_order": "antiferromagnetic"}, "notes_on_the_results": {"notes": ["HSE06's state is the lower of two that were found with the d or f orbitals filled differently, by 88 meV per atom.", "The remaining notes are on the crystal's structure and ground state.", "The ground state's moments on plutonium are the spins alone, without the orbital moments that spin–orbit coupling brings. The real moments on plutonium, and their order, may be quite different, or they may vanish.", "The ground state's band edges weren't searched for again with spin–orbit coupling, so its gap with that may be too wide."]}, "run_times": {"this_property": ["HSE06 single point with band energies, 2 runs (32 atoms, 12 k-points, bands at 6 k-points, spin-polarised): 17 to 22 min each on 16 vCPUs (Intel Xeon).", "PBEsol+U single point, 6 runs (32 atoms, 6 k-points, spin-polarised): 47 s to 10 min each on 4 vCPUs (Intel Xeon), summing to 26 min.", "PBEsol+U search for the lowest filling of the orbitals (32 atoms, 6 k-points, spin-polarised, light settings): 7.1 min on 4 vCPUs (Intel Xeon).", "Together these used 13 vCPU-hours."]}}